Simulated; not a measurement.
{"formula": "TiPd14Cu", "space_group": "P4/mmm", "property": "orbital make-up of the electronic states", "method": {"name": "r²SCAN, with Löwdin's projections of the states", "program": "our DFT code", "known_error": "In our tests on 61 crystals, our DFT code and VASP agreed within 0.05 eV on a centre and 1 point on a share nine times in ten, but another choice of orbitals often changes a share by 10 to 60% of itself, and typically moves a centre by 0.1 eV, or by 0.3 for an early metal's d and 0.7 for a metal's p."}, "notes": ["Our DFT code projects the states on free atoms' orbitals, made orthogonal by Löwdin's method, and our own script averages over energy, so counts and shares are approximate.", "A shell's centre is the mean energy of the middle 80% of its filled states, over all its element's atoms, and its marks are the means around their 10% and 90% points. Its count includes its share of the bonds, so a formally empty shell has one too.", "Energies are from the Fermi level, and states are counted down to −12 eV, or −17 for Ti 3d. A shell may have gaps between its marks, so its centre is a mean and needn't be a level. Weight in a distant band can pull a mark far out, and the centre too.", "Densities of states are of both spins, and are converged to about 5%, except beside narrow peaks and in dips. Those at the Fermi level are averaged over about 0.1 eV, so beside a steep edge they take in its tail.", "The rest of the states lies in shells that aren't named, such as most elements' outer s, or in no orbital, as between the atoms. Most metals' empty p shells aren't projected on, so their neighbours' counts and shares take in part of that weight."], "structure": {"cell": {"a": 5.515, "c": 7.736}, "sites": [["Ti", "1a", 0, 0, 0], ["Pd", "1b", 0, 0, 0.5], ["Pd", "1d", 0.5, 0.5, 0.5], ["Pd", "2e", 0, 0.5, 0.5], ["Pd", "2f", 0, 0.5, 0], ["Pd", "8r", 0.2487, 0.2487, 0.2421], ["Cu", "1c", 0.5, 0.5, 0]], "relaxed_in": "r²SCAN", "starting_structure": "a calculated one from the Alexandria database"}, "values": {"filled_shells": {"Ti 3d": {"electrons_per_atom": 2.6, "centre_eV": -2.73, "lower_mark_eV": -4.8, "upper_mark_eV": -0.7}, "Pd 4d": {"electrons_per_atom": 9.3, "centre_eV": -2.64, "lower_mark_eV": -4.7, "upper_mark_eV": -0.6}, "Cu 3d": {"electrons_per_atom": 9.8, "centre_eV": -2.03, "lower_mark_eV": -3.6, "upper_mark_eV": -0.8}}, "states_at_the_fermi_level_per_eV_per_atom": 1.03, "mean_states_per_eV_per_atom_in_ranges_from_the_fermi_level": {"−1.5 to 0 eV": 1.68, "−0.3 to 0 eV": 1.42, "0 to 0.3 eV": 0.69, "0 to 1.5 eV": 0.53}, "shares_at_the_fermi_level_percent": {"Pd 4d": 90, "Ti 3d": 2, "Cu 3d": 1, "the rest": 8}, "states_at_the_fermi_level_per_eV_per_atom_of_its_element": {"Ti 3d": 0.26, "Pd 4d": 1.06, "Cu 3d": 0.16}}, "ground_state": {"method": "r²SCAN", "program": "our DFT code", "energy_above_hull_meV_per_atom": 15, "magnetic_order": "none"}, "notes_on_the_results": {"notes": ["Within 1.5 eV of the Fermi level the density of states, per eV and atom and averaged over about 0.1 eV, is highest (1.95) at −0.55 eV. Within 1.5 eV of the Fermi level it is lowest (0.37) at +1.15 eV."]}, "run_times": {"this_property": ["Our DFT code, r²SCAN single point with density of states (16 atoms, 245 k-points, 1,296-point k-mesh for the density of states): 47 s on 16 vCPUs (Intel Xeon)."]}}